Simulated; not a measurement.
{"formula": "ZrPdGe", "space_group": "Pnma", "property": "Seebeck coefficient against doping and temperature", "of": {"carriers": "holes"}, "method": {"name": "Boltzmann equation at a constant relaxation time, on r²SCAN's bands with spin–orbit coupling", "program": "The DFT code and BoltzTraP2 26.3.1", "known_error": "In our tests on six undoped semimetals at 300 K, it had the wrong sign in four, and missed the measured coefficients by 9 to 177 μV/K. In later tests with the DFT code on ScAs and WSi₂, whose bands overlap by over 1 eV, it had the right signs, and missed their small coefficients by up to 7 μV/K. Our only test on a doped crystal whose bands overlap by over 0.1 eV in r²SCAN was Cu₃SbSe₄, which is really a semiconductor, and there it missed measured coefficients by up to 340 μV/K."}, "notes": ["BoltzTraP2 interpolated the bands from 728 k-points that symmetry leaves distinct, and misses further points near the edges by about 3 meV.", "Each mass is that of one parabolic band with as many holes and the same conductivity or Seebeck coefficient. Those are of the holes alone, and count the undoped crystal's own among them.", "The values without an axis are for grains of all orientations side by side.", "While one sign of carrier conducts, the coefficient depends on how the relaxation time changes with energy, and not on its length. The second set of values has scattering in proportion to the density of states, which in doped crystals missed measurements by more, nearly always falling short, and sometimes had the wrong sign. Among undoped semimetals it had the measured sign in CoSi, NbP, NbAs, TaAs and ScAs, but on r²SCAN's bands not in Fe₂VAl.", "Doping only moves the Fermi level in the static crystal's bands, which is crude at 10²¹ per cm³. Phonon drag and polarons are left out, and whether the crystal can be so doped or so heated isn't calculated."], "caution": "Some of these results are doubtful; see the notes after them.", "structure": {"cell": {"a": 6.707, "b": 3.963, "c": 7.736}, "sites": [["Zr", "4c", 0.0299, 0.25, 0.1849], ["Pd", "4c", 0.1412, 0.25, 0.5614], ["Ge", "4c", 0.2521, 0.25, 0.8773]], "relaxed_in": "r²SCAN", "starting_structure": "a calculated one from the Materials Project"}, "values": {"net_doping_per_cm3": [1e+18, 1e+19, 1e+20, 1e+21], "seebeck_coefficient_microvolt_per_K": {"300 K": [-24, -23, -4, 56], "600 K": [-21, -19, -2, 77], "900 K": [-23, -22, -11, 67]}, "seebeck_coefficient_with_scattering_by_density_of_states_microvolt_per_K": {"300 K": [-18, -18, -17, -32], "600 K": [-25, -26, -29, -39], "900 K": [-24, -24, -27, -39]}, "seebeck_coefficient_by_axis_microvolt_per_K": {"a": {"300 K": [25, 25, 27, 56], "600 K": [43, 45, 56, 80], "900 K": [34, 35, 46, 84]}, "b": {"300 K": [-37, -36, -22, 52], "600 K": [-40, -39, -26, 72], "900 K": [-32, -32, -23, 61]}, "c": {"300 K": [-54, -52, -16, 59], "600 K": [-46, -44, -21, 78], "900 K": [-56, -55, -42, 55]}}, "conductivity_over_relaxation_time_1e18_per_ohm_m_s": {"300 K": [17, 17, 16, 35], "600 K": [21, 21, 21, 32], "900 K": [28, 28, 28, 33]}, "conductivity_over_relaxation_time_by_axis_1e18_per_ohm_m_s": {"a": {"300 K": [14, 14, 16, 38], "600 K": [16, 16, 18, 34], "900 K": [21, 21, 22, 32]}, "b": {"300 K": [24, 24, 21, 34], "600 K": [30, 29, 28, 35], "900 K": [37, 37, 36, 40]}, "c": {"300 K": [13, 12, 11, 32], "600 K": [18, 18, 17, 28], "900 K": [26, 26, 25, 28]}}, "undoped_seebeck_coefficient_microvolt_per_K": {"300 K": -24, "600 K": -21, "900 K": -23}, "undoped_seebeck_coefficient_with_scattering_by_density_of_states_microvolt_per_K": {"300 K": -18, "600 K": -25, "900 K": -24}, "undoped_seebeck_coefficient_by_axis_microvolt_per_K": {"a": {"300 K": 25, "600 K": 43, "900 K": 34}, "b": {"300 K": -37, "600 K": -40, "900 K": -32}, "c": {"300 K": -54, "600 K": -46, "900 K": -56}}, "undoped_conductivity_over_relaxation_time_1e18_per_ohm_m_s": {"300 K": 17, "600 K": 21, "900 K": 28}, "undoped_conductivity_over_relaxation_time_by_axis_1e18_per_ohm_m_s": {"a": {"300 K": 14, "600 K": 16, "900 K": 21}, "b": {"300 K": 24, "600 K": 30, "900 K": 37}, "c": {"300 K": 13, "600 K": 18, "900 K": 26}}, "undoped_carriers_of_each_sign_per_cm3": {"300 K": 1e+20, "600 K": 1.8e+20, "900 K": 3.4e+20}, "fermi_level_below_the_valence_band_top_eV": {"300 K": [0.17, 0.17, 0.2, 0.33], "600 K": [0.16, 0.16, 0.18, 0.31], "900 K": [0.15, 0.16, 0.17, 0.28]}, "conductivity_mass_in_electron_masses": {"300 K": [0.37, 0.38, 0.43, 0.81], "600 K": [0.54, 0.54, 0.58, 0.93], "900 K": [0.8, 0.8, 0.83, 1.1]}, "seebeck_mass_in_electron_masses": {"300 K": [0.55, 0.56, 0.69, 1.9], "600 K": [0.9, 0.91, 1.0, 1.7], "900 K": [1.3, 1.3, 1.4, 1.7]}, "highest_power_factor_over_relaxation_time_1e10_W_per_m_K2_s": {"300 K": 11, "600 K": 19, "900 K": 15}, "doping_at_that_power_factor_per_cm3": {"300 K": 9e+20, "600 K": 1e+21, "900 K": 1e+21}, "seebeck_coefficient_at_that_power_factor_microvolt_per_K": {"300 K": 57, "600 K": 77, "900 K": 67}, "overlap_of_these_bands_eV": 0.25}, "ground_state": {"method": "r²SCAN", "program": "dft", "energy_above_hull_meV_per_atom": 0, "magnetic_order": "none"}, "notes_on_the_results": {"notes": ["The undoped crystal's own electrons and holes change the coefficient by 10 μV/K or more up to 10²⁰ per cm³ at 300 K, up to 10²¹ at 600 K and up to 10²¹ at 900 K, and the second set's often at heavier doping and lower temperature too. Those values, of which some even have their sign reversed, hang on the overlap, and on giving electrons and holes the same relaxation time. HSE06 gives these bands no gap.", "The bands have an overlap of 0.25 eV, against an overlap of 0.28 eV without spin–orbit coupling. A narrow gap or an overlap can change much with the method, and these results with it.", "Within 0.3 eV of their top, the valence bands have maxima at a point near k = (0.38, 0, 0) (2 valleys), at a point near k = (0, 0, 0.37) (2 valleys, 0.19 eV lower) and at a point near k = (0.37, 0.17, 0.31) (8 valleys, 0.30 eV lower). Here k is in the reciprocal axes of the conventional cell. Valleys with a barrier of under 15 meV between them count as one.", "If the real crystal has a gap, even HSE06 may leave it too narrow or closed, since the structure was relaxed without one, which can move the bonds that set it.", "The undoped values hang on the overlap, and the coefficient above all on the assumption that electrons and holes have the same relaxation time.", "The highest power factor is sought among the dopings of 10¹⁷ to 10²¹ per cm³ that give the coefficient the carriers' own sign, and leave the Fermi level within 0.5 eV of the overlap. At 600 and 900 K it is still rising at one of those limits. At 300, 600 and 900 K its coefficient is under 100 μV/K in size, so the carriers' own conduction of heat would leave a poor thermoelectric."]}, "run_times": {"this_property": ["r²SCAN+SOC single point with band energies, 6 runs (12 atoms, 270 k-points): from 39 s (bands at 45 k-points) to 1.7 min (bands at 209 k-points) on 16 vCPUs (AMD EPYC), summing to 5.7 min.", "BoltzTraP2, band interpolation and Boltzmann transport (12 atoms, 13 bands, 728 irreducible k-points): 21 s on 4 vCPUs (AMD EPYC).", "BoltzTraP2, band interpolation and search for valleys (12 atoms, 13 bands, 728 irreducible k-points): 17 s on 4 vCPUs (AMD EPYC).", "Together these used 94 vCPU-minutes."]}}